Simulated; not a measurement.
{"formula": "NiNb2O6", "space_group": "Pbcn", "property": "relaxed structure and ground state", "method": {"name": "r²SCAN", "program": "VASP 6.6.1", "in_general": "The crystal is relaxed with density functional theory in VASP, a plane-wave PAW code, using r²SCAN, a meta-GGA functional, with spin. DFT starts from a learned potential's guess (PET-MAD or PET-OMat) where that lies near the starting structure, and from the starting structure too where the guess goes far. A few collinear magnetic orders are tried wherever a moment survives, and the relaxation keeps the starting symmetry unless such an order lowers it. All this is at 0 K, for perfectly ordered crystals, without zero-point energy, spin–orbit coupling, a Hubbard U or long-range dispersion forces. VASP gives the energies, forces and stresses, and our own optimiser moves the atoms and the cell, with the stress corrected for the finite cutoff."}, "caution": "Some of these results are doubtful; see the notes after them.", "values": {"volume_Å3_per_atom": 11.13, "density_g_per_cm3": 5.65, "formation_energy_eV_per_atom": -2.564, "cohesive_energy_eV_per_atom": 6.37, "band_gap_eV": 2.42, "least_direct_gap_eV": 2.45, "magnetic_order": "ferromagnetic", "net_spin_moment_μB_per_formula_unit": 2.0, "largest_atomic_spin_moment_μB": 1.64}, "structure": {"cell": {"a": 14.043, "b": 5.686, "c": 5.016}, "sites": [["Ni", "4c", 0, 0.1528, 0.25], ["Nb", "8d", 0.1585, 0.3173, 0.7445], ["O", "8d", 0.078, 0.1153, 0.912], ["O", "8d", 0.0938, 0.3917, 0.4196], ["O", "8d", 0.244, 0.3769, 0.0746]], "relaxed_in": "r²SCAN", "starting_structure": "a measured one from the Crystallography Open Database", "before_relaxation": {"space_group": "Pbcn", "cell": {"a": 14.032, "b": 5.687, "c": 5.033}, "sites": [["Ni", "4c", 0, 0.1554, 0.25], ["Nb", "8d", 0.1591, 0.319, 0.745], ["O", "8d", 0.079, 0.117, 0.912], ["O", "8d", 0.094, 0.391, 0.425], ["O", "8d", 0.243, 0.378, 0.078]]}}, "measured": ["Measured at an unlisted temperature: a = 14.032 Å, b = 5.687 Å and c = 5.033 Å (Wichmann and Müller-Buschbaum, Zeitschrift für anorganische und allgemeine Chemie, 1983; COD 2002316). The relaxed volume is 0.3% smaller. In the measured cell, the relaxed fractional coordinates put every atom within 0.03 Å of its measured place."], "notes_on_the_results": {"notes": ["Relaxed NiNb₂O₆: space group Pbcn, 36 atoms in the primitive cell, 11.13 Å³ per atom, 5.65 g/cm³", "Neighbours: Ni has 6 O (2 at 2.03, 2 at 2.05 and 2 at 2.08 Å) [NiO₆ octahedron, angles 83 to 98°]. Nb has 6 O at 1.82 to 2.28 Å [NbO₆ octahedron, uneven bonds, angles 76 to 106°]. O1 has 1 Nb at 1.82 Å and 2 Ni at 2.03 and 2.05 Å. O2 has 2 Nb at 1.91 and 2.08 Å and 1 Ni at 2.08 Å. O3 has 3 Nb (1 at 1.95, 1 at 2.07 and 1 at 2.28 Å). The shortest Ni–Ni distance is 3.05 Å, Nb–Nb 3.26 Å and Ni–Nb 3.46 Å.", "Formation energy: −2.564 eV per atom, from ferromagnetic fcc Ni (space group Fm-3m), bcc Nb (space group Im-3m) and O₂ molecules.", "Magnetism: undecided, since the lowest states are too close to rank with confidence. One has opposed spins and no net moment, and the results here are for another, which is ferromagnetic, with a net moment of 2.00 μB per formula unit (μ₀M = 0.233 T). The moments within atomic spheres, whose radii are about 0.4 of each atom's shortest bond and so grow with it, are Ni 1.64, O1 0.07 μB.", "No state is clearly lower than this one, of those found from 12 collinear starts. On the structure relaxed from parallel spins, rougher runs with fewer k-points give the states these energies in meV per Ni, by the share of Ni–Ni pairs that are opposed: none at 3.05 Å, all at 4.68 Å, none at 5.02 Å and half at 7.54 Å, −0.6; none at 3.05 Å, none at 4.68 Å, none at 5.02 Å and half at 7.54 Å, −0.5; parallel, 0; none at 3.05 Å, none at 4.68 Å, none at 5.02 Å and all at 7.54 Å, +0.2; all at 3.05 Å, all at 4.68 Å, none at 5.02 Å and half at 7.54 Å, +3.1. With each relaxed and with the full k-points, the lowest of them lies 0.5 meV per Ni below this state, which is too little to count. The gap depends on the order: in r²SCAN and on the same k-points, the other state, with opposed spins and no net moment, has a gap that is 0.08 eV wider. In the rougher runs, an opposed order at +3.1 meV per Ni has a gap in r²SCAN that is 0.15 eV wider than parallel spins'. The list leaves out further states, from +1.4 up.", "Band gap (r²SCAN): 2.42 eV, indirect, from a point near k = (0, 0.33, 0.2) to a point near k = (0, 0, 0.15). Both edges belong to the minority spin. The least direct gap within one spin is 2.45 eV, at a point near k = (0, 0, 0.15). Here k is in the reciprocal axes of the conventional cell."]}, "run_times": {"this_calculation": ["The learned potential PET-OMat, first guess at the structure, which DFT may not use (36 atoms): 10 s on 4 vCPUs (AMD EPYC).", "VASP, r²SCAN single point, 7 runs (36 atoms, light settings): from 8.1 min (12 k-points) to 86 min (12 k-points, spin-polarised) on 4 vCPUs, summing to 3.2 h.", "VASP, r²SCAN single point, 13 runs (spin-polarised): from 5.2 min (36 atoms, 12 k-points, light settings) to 2.7 h (72 atoms, 30 k-points) on 16 vCPUs, summing to 11 h.", "The learned potential PET-OMat, finite-difference Hessian to precondition DFT's relaxation (36 atoms): 17 s on 4 vCPUs (AMD EPYC).", "VASP, r²SCAN relaxation (36 atoms, 12 k-points, spin-polarised, 3 steps): 21 min on 16 vCPUs (Intel Xeon).", "VASP, r²SCAN single point with band energies (36 atoms, 60 k-points, bands at 118 k-points, spin-polarised): 1.8 h on 16 vCPUs (Intel Xeon).", "Together these used 218 vCPU-hours."]}}